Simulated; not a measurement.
{"what": "Modifying a surface, as before an etch: added F, on bare InP(110)", "coverage": "6 F atoms in the cell, which is 4.1 per nm², or 1 for each (1×1) cell of the unreconstructed face", "series": "The coverage changes, through 2, 4, 6, 8, 12, 16, 18, 24 and 30 in the cell.", "method": "Plane-wave PAW DFT in our DFT code, with a smooth cutoff centred on 570 eV, a Γ-centred 3×3 mesh, a dipole correction, and Gaussian smearing of 0.02 eV, extrapolated to zero. Slabs and gases were relaxed in r²SCAN+rVV10. RPBE, rev-vdW-DF2 and HSE06 are single points on the r²SCAN+rVV10 structures and lattice, and of those only rev-vdW-DF2 has dispersion. The cell keeps the untreated lattice, so a modified layer can be strained. Energies have no zero-point, thermal or spin–orbit terms, and none is a barrier. Each slab's energy had a search for lower electronic states, spin-polarised ones included (a lighter one in HSE06). Each gas is the lowest of a few shapes, in each functional's own lowest spin, which needn't be the measured ground state.", "starting_surface": "In₃₀P₃₀, over 147.0 Å². The slab was cut from the bulk crystal, with 5 atomic layers and a bare, relaxed back. The lowest 2 are held.", "search": "Basin hopping with short anneals, on the learned potentials PET-MAD-XS and PET-MAD-S (1.6), which have no spin, tried 7,273 structures, with the added atoms on the surface, in its bonds and beneath it. From the lowest, 200 more were tried on another learned potential. The lowest structures on like materials and with other added elements were also tried here, first on a learned potential. The surface's own atoms could move, but none was added or lost. A structure didn't count if a molecule had come off, if two like added atoms had bonded, if one lay among the held atoms, or if it stood over 6 Å above the starting top. DFT calculated 20 of them and relaxed 15, with PET-MAD-S choosing the optimiser's steps. The lowest in this cell needn't be the real surface's form, nor one that it can reach.", "known_errors": "This kind's check against measurements passed for structures, and missed for energies and levels. In r²SCAN+rVV10, 25 bond lengths of adatoms on metals, Si and Ge were off by a mean 1.3% (0.03 Å), and the commonest site was right in all 30 layers, though for I on Ni(100) the lowest structure was a rebuilt one, and not the measured overlayer. It overbound H, O, Cl and I on metals by a mean 12% of the bond to the free atom (0.41 eV in 14 cases, against a mark of 8%), and by 28% in the four with a halogen. On those 14, rev-vdW-DF2 erred by 12% and RPBE by 5%. They take the lowest calculated coverage, which can be below the measured one. In r²SCAN+rVV10, eight changes of a work function, ionisation energy or electron affinity were off by a mean 38% (0.51 eV, against a mark of 25%), and 11 of 12 measured signs were right. The largest error was 87% (2.6 eV), for O on diamond, where the search found a rebuilt layer that the real surface needn't have. No binding energy was checked on a semiconductor. Against nine measured enthalpies of reactions among main-group gases, the bare electronic energies were off by a mean 2% (0.16 eV) in r²SCAN+rVV10, 8% in RPBE, 5% in rev-vdW-DF2 and 2% in HSE06. Against four of tungsten's fluorides, which also lack spin–orbit coupling, r²SCAN+rVV10 overbound by a mean 7% (0.9 eV). Removal energies haven't been checked against measurements, and aren't etch rates. They can jump by several eV between coverages, with how well the hole heals. Of about 1,600 whose remaining atoms another calculation also reached, a fifth were over 10% lower with the rest in its lowest known form. RPBE's removal energies can be far below the others'. In one test each on Si, TiN and HfO₂, relaxing the slabs in RPBE at its own volume raised them by 1, 5 and 19% (up to 0.65 eV), which closed under a fifth of that difference. A second search, twice as hard and from another seed, ended over 0.05 eV a cell above or below the first in 3 of 78 plain overlayers, and in 33 of 76 rebuilt layers. Those 33 differed by a median 3% of the mean reaction energy (0.04 eV), and four by over 10%. On the same structures and one k-point, VASP differed from our DFT code by a mean 0.7% in both 173 reaction energies (0.01 eV) and 100 removal energies (0.03 eV). Lower structures can still have been missed. A rebuilt layer's shift of levels depends on the structure that its search ended in, which all the methods share. In 76 such layers a second search moved it by a mean 22% (0.24 eV) in r²SCAN+rVV10, and by up to 2 eV, with a change of sign. It moved 78 plain overlayers' shifts by a mean 4%, and seven of those by 0.05 to 0.5 eV.", "lowest_structure_in_r²SCAN+rVV10": "Back bonds broken in the cell: 2. Added atoms that lie beneath a neighbour: 2. Atoms other than H, N, O, S and halogens that lie over 1.2 Å from the starting places that they best match: 1 P (up to 2.7 Å; 1 lifted by over 1.5 Å, and at most 1.8).", "reaction_energies_eV (negative is downhill)": [{"reaction": "1/2 F₂(g) → F(surface)", "mean_from_the_starting_surface": {"r²SCAN+rVV10": -3.5, "RPBE": -3.03, "rev-vdW-DF2": -3.28, "HSE06": -3.34}, "methods_on_its_sign": "they agree", "mean_from_4_to_6_in_the_cell": {"r²SCAN+rVV10": -3.54, "RPBE": -2.86, "rev-vdW-DF2": -3.25, "HSE06": -3.4}}, {"reaction": "F(g) → F(surface)", "mean_from_the_starting_surface": {"r²SCAN+rVV10": -4.36, "RPBE": -4.01, "rev-vdW-DF2": -4.45, "HSE06": -4.11}, "methods_on_its_sign": "they agree"}, {"reaction": "HF(g) → F(surface) + 1/2 H₂(g)", "mean_from_the_starting_surface": {"r²SCAN+rVV10": -0.69, "RPBE": -0.33, "rev-vdW-DF2": -0.57, "HSE06": -0.43}, "methods_on_its_sign": "they agree"}], "taking_off_an_atom": {"about": "The energy to take one atom of the surface into the gas, alone or with ligands from within 5 Å. PET-MAD-S ranked up to 12 unlike atoms that have enough within that reach, mostly with only their own and the nearest others, and DFT relaxed what the easiest of those left behind. That had no further search, so each value is an upper bound on its reaction's energy in this cell. A lone atom was taken from a modified site. Bonds and moves are net changes, since a like atom can drop into the hole. Only these products were tried.", "from_this_surface": [{"leaves_as": "In(g)", "its_unpaired_electrons_in_r²SCAN+rVV10": 1, "energy_eV": {"r²SCAN+rVV10": 5.21, "RPBE": 4.11, "rev-vdW-DF2": 4.47, "HSE06": 4.99}, "methods_on_the_sign": "they agree", "bonds_cut": {"In–P": 2, "In–F": 2}, "net_bonds_gained_by_the_rest": {"P–P": 2, "In–F": 2, "In–P": -1}, "atoms_tried": 2, "largest_move_of_the_rest_Å": 2.03}, {"leaves_as": "InF₃(g)", "its_unpaired_electrons_in_r²SCAN+rVV10": 0, "energy_eV": {"r²SCAN+rVV10": 5.04, "RPBE": 2.83, "rev-vdW-DF2": 4.07, "HSE06": 4.33}, "methods_on_the_sign": "they agree", "bonds_cut": {"In–P": 3, "In–F": 2, "P–F": 2}, "net_bonds_gained_by_the_rest": {"P–P": 1, "In–P": 1}, "its_ligands": "It had 1 of its 3 ligands, and took 2 from other atoms.", "atoms_tried": 2, "largest_move_of_the_rest_Å": 1.67, "with_the_rest_in_its_lowest_known_form": {"about": "Another calculation reached a lower structure of the remaining atoms, by taking InF off the surface with added F (4 in the cell). Getting there from this one may take several hops, which weren't calculated.", "energy_eV": {"r²SCAN+rVV10": 4.4, "RPBE": 2.46, "rev-vdW-DF2": 3.67, "HSE06": 3.95}}}, {"leaves_as": "PF₃(g)", "its_unpaired_electrons_in_r²SCAN+rVV10": 0, "energy_eV": {"r²SCAN+rVV10": 0.67, "RPBE": -0.07, "rev-vdW-DF2": 0.39, "HSE06": 0.39}, "methods_on_the_sign": "they disagree, though the two with dispersion agree", "bonds_cut": {"In–P": 1, "P–F": 1}, "net_bonds_gained_by_the_rest": {"In–F": 1}, "its_ligands": "It had 3 of its 3 ligands already.", "atoms_tried": 3, "largest_move_of_the_rest_Å": 0.68}], "from_the_starting_surface": [{"leaves_as": "In(g)", "its_unpaired_electrons_in_r²SCAN+rVV10": 1, "energy_eV": {"r²SCAN+rVV10": 5.54, "RPBE": 4.17, "rev-vdW-DF2": 4.62, "HSE06": 5.3}, "methods_on_the_sign": "they agree", "bonds_cut": {"In–P": 3}, "net_bonds_gained_by_the_rest": {"P–P": 2, "In–P": -2}, "atoms_tried": 2, "largest_move_of_the_rest_Å": 1.55, "with_the_rest_in_its_lowest_known_form": {"about": "Another calculation reached a lower structure of the remaining atoms, by taking InO off the surface with added O (1 in the cell). Getting there from this one may take several hops, which weren't calculated.", "energy_eV": {"r²SCAN+rVV10": 5.02, "RPBE": 3.9, "rev-vdW-DF2": 4.41, "HSE06": 4.75}}}]}, "the_modified_layer": {"about": "All in r²SCAN+rVV10, as means over each group. For the surface's own atoms, two numbers are the values before and after the modification. Bonds are judged by distance. A back bond joins two of the starting surface's atoms, other than H and terminal groups, and counts as broken once it's 25% longer or another atom has gone into it. ICOHP (more negative for a stronger covalent bond, and not a bond energy) and the bond order ICOBI come from our DFT code's own, still provisional projection, and compare only between bonds of the same elements. Bader's charges are left out where their basins are in doubt. Löwdin's depend on the projection, and show only trends.", "added_atoms": [{"atoms": "3 F, bonded to 1 P", "height_over_those_Å": 0.76, "Bader_charge_e": -0.82, "Löwdin_charge_e": -0.4, "F–P": {"length_Å": 1.561, "ICOHP_eV": -9.28, "ICOBI": 0.72}}, {"atoms": "1 F, bonded to 1 In and 1 P, with at least one of those over 0.6 Å above it", "height_over_those_Å": -0.08, "Bader_charge_e": -0.77, "Löwdin_charge_e": -0.52, "F–In": {"length_Å": 2.097, "ICOHP_eV": -3.83, "ICOBI": 0.39}, "F–P": {"length_Å": 2.067, "ICOHP_eV": -2.35, "ICOBI": 0.24}}, {"atoms": "1 F, bonded to 2 In, with at least one of those over 0.6 Å above it", "height_over_those_Å": -0.27, "Bader_charge_e": -0.82, "Löwdin_charge_e": -0.52, "F–In": {"length_Å": 2.152, "range_Å": [2.1, 2.2], "ICOHP_eV": -2.98, "ICOBI": 0.29}}, {"atoms": "1 F, bonded to 2 In", "height_over_those_Å": 0.58, "Bader_charge_e": -0.79, "Löwdin_charge_e": -0.51, "F–In": {"length_Å": 2.134, "range_Å": [2.11, 2.16], "ICOHP_eV": -3.36, "ICOBI": 0.34}}], "lowest_and_highest_added_atom_over_the_starting_top_Å": [-1.78, 2.8], "mean_distance_to_the_nearest_like_added_atom_Å": {"F": 2.44}, "the_surface's_atoms": [{"atoms": "1 In, bonded to 1 F of the added atoms", "rise_Å": 0.13, "Bader_charge_e": [0.87, 1.17], "change_of_Löwdin_charge_e": 0.12, "back_bonds_an_atom": {"before": 3.0, "kept": 3.0}, "kept_back_bonds": {"to": "P", "length_Å": [2.512, 2.552], "ICOHP_eV": [-4.89, -4.65], "ICOBI": [0.911, 0.791]}}, {"atoms": "2 In, bonded to 2 F of the added atoms", "rise_Å": -0.08, "Bader_charge_e": [0.9, 1.33], "change_of_Löwdin_charge_e": 0.39, "back_bonds_an_atom": {"before": 3.5, "kept": 2.5, "broken": 1.0}, "kept_back_bonds": {"to": "P", "length_Å": [2.543, 2.523], "ICOHP_eV": [-4.53, -4.69], "ICOBI": [0.803, 0.803]}}, {"atoms": "1 lifted P, bonded to 4 F of the added atoms", "rise_Å": 1.77, "Bader_charge_e": [-0.82, 2.58], "change_of_Löwdin_charge_e": 2.14, "back_bonds_an_atom": {"before": 3.0, "kept": 1.0, "broken": 2.0}, "kept_back_bonds": {"to": "In", "length_Å": [2.509, 2.683], "ICOHP_eV": [-5.07, -3.72], "ICOBI": [0.967, 0.572]}}], "broken_back_bonds_in_the_cell": 2}, "levels_eV": {"about": "The edges are the highest filled and lowest empty levels on the mesh, from the vacuum over the top face. The whole slab's are often states of its untreated back, so the upper half's take only levels with a third or more of their weight above about the starting slab's middle, and can jump by 1 eV or more as a level crosses that share. They are a thin slab's, which may be surface states, and aren't the bulk's ionisation energy or electron affinity.", "edges": {"r²SCAN+rVV10": {"before": {"whole_slab": [-5.41, -4.01], "upper_half": [-5.41, -4.01]}, "after": {"whole_slab": [-5.5, -4.0], "upper_half": [-5.5, -4.0]}}, "HSE06": {"before": {"whole_slab": [-5.6, -3.83], "upper_half": [-5.6, -3.83]}, "after": {"whole_slab": [-5.72, -3.84], "upper_half": [-5.72, -3.84]}}}, "rise_of_the_vacuum_level_over_the_held_atoms'_potential": {"r²SCAN+rVV10": 0.05, "RPBE": 0.06, "rev-vdW-DF2": 0.09, "HSE06": 0.08}}, "other_structures": {"others_that_r²SCAN+rVV10_relaxed_to_within_0.01_to_0.2_eV_a_cell": 1, "some_with_other_sites_or_bonds (which needn't be the next lowest)": [{"r²SCAN+rVV10_energy_above_this_one_eV_a_cell": 0.28, "added_atoms": "2 F bonded to 1 In and 1 P; 1 F bonded to 1 P; 1 F bonded to 1 P, with at least one of those over 0.6 Å above it; 1 F bonded to 2 In; 1 F bonded to 2 In, with at least one of those over 0.6 Å above it. Broken bonds of the surface's own: 3."}, {"r²SCAN+rVV10_energy_above_this_one_eV_a_cell": 2.32, "added_atoms": "3 F bonded to 1 In; 3 F bonded to 1 P. Broken bonds of the surface's own: 0."}]}, "structure": {"about": "Relaxed in r²SCAN+rVV10, in Cartesian Å, and without its 24 deepest atoms.", "cell": [[12.486, 0.0, 0.0], [0.0, 11.772, 0.0], [0.0, 0.0, 28.0]], "added": ["F 8.37 11.62 13.58", "F 6.48 10.35 13.18", "F 6.41 1.01 13.15", "F 5.53 11.50 11.28", "F 7.13 1.77 9.88", "F 4.66 1.54 8.99"], "others": ["P 7.17 11.58 12.54", "P 2.00 1.62 10.92", "P 10.42 1.70 10.84", "P 6.25 7.56 10.82", "P 2.03 7.57 10.79", "P 10.38 7.55 10.78", "In 8.52 0.23 10.26", "In 12.44 0.40 10.19", "In 3.77 0.06 10.19", "In 4.14 6.37 10.16", "In 12.46 6.29 10.13", "In 8.30 6.30 10.13", "In 2.15 2.87 8.64", "In 10.40 2.93 8.58", "In 6.21 8.78 8.57", "In 10.37 8.81 8.54", "P 4.15 4.48 8.52", "P 0.03 4.37 8.51", "In 1.99 8.74 8.50", "P 12.45 10.31 8.49", "P 8.32 4.41 8.47", "P 8.28 10.29 8.46", "P 4.09 10.16 8.37", "In 6.21 2.96 8.33", "P 2.09 1.53 6.42", "In 12.46 5.84 6.41", "In 4.15 0.02 6.41", "P 10.42 1.52 6.41", "In 0.02 0.02 6.40", "In 4.14 5.91 6.40", "P 10.41 7.39 6.39", "P 6.24 7.39 6.39", "In 8.33 5.90 6.39", "In 8.37 0.01 6.38", "P 2.03 7.35 6.36", "P 6.27 1.46 6.30"]}, "run_times": ["r²SCAN+rVV10 relaxation of the starting surface in our DFT code, with other functionals' single points (60 atoms): 1,436 s on 16 vCPUs (AMD EPYC 9755).", "r²SCAN+rVV10 relaxations of a gas in our DFT code, with other functionals' single points, 7 runs (1 to 4 atoms): 29 to 1,851 s each on 8 vCPUs (AMD EPYC, Intel Xeon).", "relaxations with the treatment undone, on the learned potential PET-MAD-S (1.6): 33 s on 16 vCPUs (Intel Xeon 6975P-C).", "r²SCAN+rVV10 relaxations of the surfaces that products leave behind, in our DFT code, with other functionals' single points (59 atoms): 3,367 s on 16 vCPUs (AMD EPYC).", "HSE06 single points in our DFT code, from r²SCAN+rVV10's states (59 atoms): 3,872 s on 32 vCPUs (AMD EPYC 9755).", "basin hopping on the learned potentials PET-MAD-XS and PET-MAD-S (1.6), 2 runs (66 atoms): 837 to 895 s each on 16 vCPUs (AMD EPYC).", "random changes to structures, with no calculation: 4 s on 4 vCPUs (AMD EPYC).", "relaxations with a learned potential, and not DFT, 7 runs (66 atoms): 1 to 15 s each on one shared H100.", "r²SCAN+rVV10 relaxations of a coverage's candidates in our DFT code, with other functionals' single points (66 atoms): 6,558 s on 16 vCPUs (Intel Xeon).", "r²SCAN+rVV10 relaxations of the surfaces that products leave behind, in our DFT code, with other functionals' single points (65 atoms): 11,398 s on 32 vCPUs (Intel Xeon).", "HSE06 single points in our DFT code, from r²SCAN+rVV10's states (66 atoms): 127 s on one H100."]}